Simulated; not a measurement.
{"formula": "AgHg2BS4", "space_group": "Pmn2_1", "property": "piezoelectric response", "method": {"name": "r²SCAN, from the Berry phases and stresses of strained cells, the Born charges and the vibrations at Γ, at 0 K", "program": "dft", "known_error": "In our tests of r²SCAN on three crystals like wurtzite, d₃₃ was 2 to 20% from the measured one, and a soft crystal's coefficients, or those whose electrons' and atoms' parts largely cancel, can be much further off."}, "notes": ["The coefficients are the independent ones of one domain, in Voigt's notation, with x along a and y in the plane of a and b. e is for a held strain, and d for a free crystal. Both change sign in the inverted crystal.", "The values leave out spin–orbit coupling.", "The remaining notes are on the crystal's structure and ground state.", "r²SCAN puts Cu's and Ag's filled d levels too high, so such a compound's gap is typically 0.6 to 1.1 eV too narrow, and can close."], "caution": "Some of these results are doubtful; see the notes after them.", "values": {"largest_longitudinal_e_C_per_m2": 0.64, "largest_longitudinal_d_pC_per_N": 10.8, "largest_shear_d_pC_per_N": 19.4, "size_of_hydrostatic_d_pC_per_N": 1.7, "largest_longitudinal_g_mV_m_per_N": 65.5, "largest_thickness_coupling_k2_percent": 2.2, "largest_shear_thickness_coupling_k2_percent": 5.8, "largest_clamped_film_e31f_C_per_m2": 0.74, "largest_harvesting_figure_GPa": 3.5, "e_C_per_m2": {"e15": 0.41, "e24": 0.31, "e31": 0.3, "e32": 0.46, "e33": -0.64}, "d_pC_per_N": {"d15": 19.4, "d24": 17.0, "d31": 4.4, "d32": 8.1, "d33": -10.8}, "elastic_constants_GPa": {"C11": 91.0, "C12": 52.7, "C13": 48.3, "C22": 97.3, "C23": 51.4, "C33": 117, "C44": 18.4, "C55": 21.0, "C66": 18.7}}, "structure": {"cell": {"a": 7.796, "b": 6.621, "c": 6.456}, "sites": [["Ag", "2a", 0, 0.148, 0], ["Hg", "4b", 0.2432, 0.2992, 0.4694], ["B", "2a", 0, 0.8108, 0.4944], ["S", "2a", 0, 0.0816, 0.6084], ["S", "2a", 0, 0.8099, 0.1947], ["S", "4b", 0.2088, 0.6784, 0.5848]], "relaxed_in": "r²SCAN", "starting_structure": "a calculated one from the Alexandria database"}, "ground_state": {"method": "r²SCAN", "program": "dft", "energy_above_hull_meV_per_atom": 29, "magnetic_order": "none"}, "notes_on_the_results": {"notes": ["The longitudinal e is largest in size along c, at −0.64 C/m². Of that, +0.70 comes from the electrons with the atoms held, and −1.34 from the atoms' shifts, to which the vibration at 161 cm⁻¹ (71% S and 14% Hg, by kinetic energy) gives −0.76.", "A plate's most nearly longitudinal thickness vibration has a coupling k² of up to 2.2%, with the plate's normal along c. Along it, the static permittivity with the cell held is 17.2, and the stiffness against stretching is 117 GPa. A shear thickness vibration's k² is up to 5.8%, with the normal along (x, y, z) = (0.00, 0.54, 0.84). Its motion is along (x, y, z) = (0.00, 0.90, −0.44), with an e of 0.48 C/m² in size and a stiffness at zero field of 25.4 GPa. The static permittivity along that normal is 16.4.", "In a film that its substrate holds in the plane, the transverse coefficient e₃₁,f, which is the charge on its faces for a stretch in the plane, is up to 0.74 C/m² in size, with the film's normal along c. With that normal, e₃₁,f is +0.74 C/m² for a stretch along (x, y, z) = (0.00, 1.00, 0.00), against +0.57 for one across that. Of the +0.74, −0.72 comes from the electrons with the atoms held, and +1.46 from the atoms' shifts, to which the vibration at 161 cm⁻¹ (71% S and 14% Hg, by kinetic energy) gives +0.81. The harvesting figure e₃₁,f²/ε is up to 3.5 GPa, with the normal along c, where the film's relative permittivity is 17.6.", "In size, the largest longitudinal d is 10.8 pC/N, along c. The largest voltage coefficient g of a plate with electrodes on its faces, which is d over the free crystal's permittivity, both along its normal, is 65.5 mV m/N, along c. The largest shear coefficient of any cut is 19.4 pC/N in size, with the field along a, and the shear in a plane that contains the field. The hydrostatic coefficient, which is the polarisation that an equal pressure on all sides gives, is 1.7 pC/N in size. For a field along the polar axis, in whichever sense gives the larger result, the least of the three principal strain coefficients is −8.1 pC/N.", "The lowest vibration at Γ, at 19 cm⁻¹, is too near zero to tell whether the crystal would distort."]}, "run_times": {"this_property": ["r²SCAN DFPT Γ-point phonons, permittivity and Born charges with their ground state (16 atoms, 72 k-points, 294-point k-mesh for the density and further k-points of its own for the field's response): 2.9 min on 16 vCPUs (AMD EPYC).", "r²SCAN DFPT Γ-point phonons with their ground state (16 atoms, 256 k-points): 3.3 min on 16 vCPUs (AMD EPYC).", "r²SCAN single point with Berry-phase polarisation, 7 runs (16 atoms, 294 k-points): 20 to 28 s each on 16 vCPUs (AMD EPYC), summing to 3.0 min.", "Together these used 2.4 vCPU-hours."]}}